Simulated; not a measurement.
{"formula": "C10H12CoN2O8S2", "space_group": "C2/c", "property": "relaxed structure and formation energy", "method": {"name": "r²SCAN+rVV10", "program": "dft", "known_error": "On molecular and organic crystals with hydrogen in our tests, none with a Hubbard U, it put 14 formation energies 0.1 eV per atom below their measured enthalpies, and made volumes 5% too small, on average. Its competing phases and elements may have used any of our builds. Put on one zero, their energies agreed within 0.13 meV per atom in nine of ten, but about one magnetic run in fifty ended in another state."}, "notes": ["The hull is built from a list of measured and predicted phases of these elements, in the same method. Most of those were relaxed by a learned potential and then loosely by DFT, which in a few left the potential's cell as it was.", "In our tests the cohesive energies of 22 transition metals missed by 0.4 eV per atom on average, and a compound carries its elements' errors in proportion.", "The formation energy leaves out zero-point energy, which matters with so much hydrogen.", "The cohesive energy is relative to free atoms, and not to free molecules.", "An organic compound can lie far above the hull and still keep, since its bonds change only over high barriers.", "The groups are judged by their atoms' distances, and leave out bonds to metals.", "A label such as H1 counts that element's sites, in the structure's order.", "Our list of phases has no other structure of this formula, so none was compared.", "Without a U, the gap in r²SCAN+rVV10 of a compound with moments on an open d shell can be several times too narrow.", "r²SCAN+rVV10 can choose the wrong magnetic order, or give one to a crystal that really has none."], "caution": "Some of these results are doubtful; see the notes after them.", "values": {"formation_energy_eV_per_atom": -0.52, "energy_above_hull_meV_per_atom": 225, "cohesive_energy_eV_per_atom": 4.77, "band_gap_eV": 1.71, "gap_is_direct": true, "least_direct_gap_eV": 1.71, "density_g_per_cm3": 1.93, "volume_Å3_per_atom": 10.12, "magnetic_order": "ferromagnetic", "kind_of_order_is_decided_in_this_method": false, "net_moment_μB_per_formula_unit": 3.0, "covalent_groups_of_non_metals_per_formula_unit": {"C5H4NO3S": 2, "H2O": 2}, "dimensions_of_bonding": 0, "is_polar": false, "nearest_neighbours_Å": {"H–O": 0.98, "H–C": 1.08, "N–C": 1.34, "O–S": 1.46, "Co–O": 2.04}, "neighbours": {"N": "2 C at 1.34 Å (117° apart) and 1 Co at 2.13 Å", "H1, H2, H5 and H6": "1 C at 1.08 Å", "H3 and H4": "1 O at 0.98 Å, facing 1 O at 1.70 to 1.72 Å (O–H···O 169 to 173°)", "Co": "4 O (2 at 2.04 and 2 at 2.10 Å) and 2 N at 2.13 Å [CoO₄N₂ octahedron, angles 83 to 96°]", "C1": "1 H at 1.08 Å, 1 N at 1.34 Å and 1 C at 1.39 Å (N–C–C 122°)", "C2, C4 and C5": "1 H at 1.08 Å and 2 C at 1.38 to 1.39 Å (C–C–C 118 to 119°)", "C3": "1 N at 1.34 Å, 1 C at 1.38 Å (N–C–C 124°) and 1 S at 1.78 Å", "O1": "2 H at 0.98 Å (111° apart) and 1 Co at 2.04 Å", "O2": "1 S at 1.47 Å and 1 Co at 2.10 Å (S–O–Co 117°)", "O3 and O4": "1 S at 1.46 Å", "S": "3 O (2 at 1.46 and 1 at 1.47 Å) and 1 C at 1.78 Å"}, "lowest_mixture_of_other_formulas": [{"formula": "NH4HCO3", "space_group": "Pccn", "share_of_atoms": 0.571, "formation_energy_eV_per_atom": -0.965, "structure_is_from": "the Materials Project"}, {"formula": "C", "share_of_atoms": 0.214}, {"formula": "CoS2", "space_group": "Pa-3", "share_of_atoms": 0.086, "formation_energy_eV_per_atom": -0.504, "structure_is_from": "the Materials Project"}, {"formula": "H2O", "space_group": "R-3", "share_of_atoms": 0.086, "formation_energy_eV_per_atom": -1.067, "structure_is_from": "the Materials Project"}, {"formula": "CO2", "space_group": "Pa-3", "share_of_atoms": 0.043, "formation_energy_eV_per_atom": -1.384, "structure_is_from": "the Materials Project"}], "energy_above_that_mixture_meV_per_atom": 225}, "structure": {"cell": {"a": 13.412, "b": 7.043, "c": 15.762, "beta": 107.84}, "sites": [["N", "8f", 0.0583, 0.1632, 0.3913], ["H", "8f", 0.038, 0.3548, 0.0731], ["H", "8f", 0.0459, 0.3128, 0.5903], ["H", "8f", 0.1054, 0.4765, 0.7757], ["H", "8f", 0.1512, 0.402, 0.2093], ["H", "8f", 0.2012, 0.0984, 0.6428], ["H", "8f", 0.2593, 0.0807, 0.0296], ["Co", "4e", 0, 0.1931, 0.25], ["C", "8f", 0.0278, 0.2599, 0.4524], ["C", "8f", 0.0758, 0.2376, 0.5433], ["C", "8f", 0.1376, 0.0413, 0.421], ["C", "8f", 0.1614, 0.1167, 0.5725], ["C", "8f", 0.1934, 0.0156, 0.5099], ["O", "8f", 0.099, 0.4061, 0.2411], ["O", "8f", 0.1165, 0.0084, 0.7535], ["O", "8f", 0.1119, 0.2864, 0.8456], ["O", "8f", 0.2231, 0.3762, 0.1381], ["S", "8f", 0.1635, 0.1072, 0.8388]], "relaxed_in": "r²SCAN+rVV10", "before_relaxation": {"source": "a measured one from the Crystallography Open Database", "space_group": "C2/c", "cell": {"a": 13.701, "b": 7.113, "c": 16.018, "beta": 106.73}, "sites": [["N", "8f", 0.0565, 0.1597, 0.3894], ["H", "8f", 0.0299, 0.3374, 0.0691], ["H", "8f", 0.0449, 0.2998, 0.5776], ["H", "8f", 0.1059, 0.499, 0.7743], ["H", "8f", 0.1431, 0.402, 0.2169], ["H", "8f", 0.1851, 0.1034, 0.6256], ["H", "8f", 0.2411, 0.0648, 0.0231], ["Co", "4e", 0, 0.1909, 0.25], ["C", "8f", 0.0247, 0.2548, 0.4496], ["C", "8f", 0.0698, 0.2344, 0.5378], ["C", "8f", 0.134, 0.0407, 0.4189], ["C", "8f", 0.1523, 0.116, 0.5663], ["C", "8f", 0.1856, 0.0162, 0.5058], ["O", "8f", 0.0999, 0.4037, 0.2444], ["O", "8f", 0.1141, 0.01, 0.7552], ["O", "8f", 0.1232, 0.2833, 0.8474], ["O", "8f", 0.2256, 0.3995, 0.1416], ["S", "8f", 0.1647, 0.1009, 0.8382]]}}, "measured": ["Measured at an unlisted temperature: a = 13.701 Å, b = 7.113 Å, c = 16.018 Å and β = 106.73° (Li and Ng, Acta Crystallographica E, 2011; COD 2233069). The relaxed volume is 5.2% smaller. In the measured cell, the relaxed fractional coordinates put every atom but H within 0.18 Å of its measured place, and every H within 0.31 Å. A measured place of H is often rough, above all where it was found with X-rays, which hardly see H and put it too near the atom that it is bonded to."], "notes_on_the_results": {"notes": ["DFT reaches this structure both by itself and after a learned potential has taken the relaxation's first steps. No distortion of lower symmetry was looked for, except any that an order of spins or orbitals brings, so the crystal may be unstable against one.", "Its volume ends 5% smaller than in the measured structure from which it began. The calculation leaves out thermal and zero-point expansion.", "Through its 2 N and 4 O, Co shares corners with 2 S. Through its 3 O, S shares a corner with 1 Co. That count leaves out C.", "The strongest bonds, judged by their lengths, form separate CoC₁₀O₈N₂H₁₂S₂ groups, and the shortest contact between those is H–O at 1.70 Å. Between atoms other than H it is O–O at 2.67 Å.", "The formation energy is relative to N₂ molecules, H₂ molecules, ferromagnetic fcc Co (lower in r²SCAN+rVV10 than its usual form), graphite, O₂ molecules and orthorhombic S₈.", "The magnetic order is undecided, since the lowest states are too close to rank with confidence. The spins lie 7.0 Å or more apart and hardly couple, so they would be paramagnetic at all but the lowest temperatures.", "The band gap is direct, at a point near k = (1, 0.28, 0). Both edges of the gap belong to the minority spin. The valence bands are as high at Γ, to within 0.01 eV. The conduction bands are as low at the zone-boundary point k = (1, 0, 0), to within 0.01 eV. Here k is in the reciprocal axes of the conventional cell."]}, "run_times": {"relaxation_and_ground_state": ["The learned potential PET-OMat, first guess at the structure, which DFT may not use (70 atoms): 37 s on 4 vCPUs (AMD EPYC).", "r²SCAN+rVV10 single point, 16 runs: from 8 s (70 atoms, 15 k-points, light settings) to 33 s (140 atoms, 8 k-points, spin-polarised, light settings) on 16 vCPUs, summing to 5.6 min.", "r²SCAN+rVV10 relaxation, 4 runs (70 atoms, spin-polarised): from 53 s (15 k-points, 8 steps) to 1.8 min (15 k-points, 13 steps) on 16 vCPUs, summing to 5.2 min.", "r²SCAN+rVV10 single point with band energies, 2 runs (70 atoms, 64 k-points, spin-polarised): 59 s (bands at 51 k-points) and 76 s (bands at 21 k-points) on 16 vCPUs.", "Together these used 3.5 vCPU-hours."]}}